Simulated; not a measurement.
{"formula": "Li8TaO6", "space_group": "P-1", "property": "refractive index and optical absorption", "method": {"name": "r²SCAN by independent particles, moved to HSE06's gap, without excitons, local fields, phonons or spin–orbit coupling", "program": "dft", "known_error": "We have no test on magnets, and in our tests on 54 other crystals with direct gaps over 1.2 eV, it missed the refractive index measured below the gap by 3% on average."}, "notes": ["Spin–orbit coupling, which is left out, may change the gap and this spectrum.", "The onsets share the error of HSE06's gap. In our one test on a magnet of a 4d or 5d metal HSE06's gap was about 2 eV wider than the measured one, and in 44 magnetic insulators of 3d metals it missed by 0.7 eV on average.", "The remaining notes are on the crystal's structure and ground state.", "The magnetic orders were compared without spin–orbit coupling, which is strong on Ta, and can change which is lowest.", "r²SCAN can choose the wrong magnetic order, or give one to a crystal that really has none."], "caution": "Some of these results are doubtful; see the notes after them.", "structure": {"cell": {"a": 5.33, "b": 5.446, "c": 5.932, "alpha": 91.01, "beta": 116.07, "gamma": 118.96}, "sites": [["Li", "2i", 0.1293, 0.2355, 0.636], ["Li", "2i", 0.2625, 0.4973, 0.3674], ["Li", "2i", 0.3009, 0.6301, 0.9745], ["Li", "2i", 0.4126, 0.8986, 0.6481], ["Ta", "1a", 0, 0, 0], ["O", "2i", 0.1291, 0.9052, 0.7542], ["O", "2i", 0.1541, 0.7629, 0.2442], ["O", "2i", 0.4783, 0.3917, 0.2388]], "relaxed_in": "r²SCAN", "starting_structure": "a calculated one from the Open Quantum Materials Database"}, "values": {"refractive_index_at_long_wavelengths": 1.84, "electronic_permittivity": 3.38, "refractive_index_at_589_nm": 2.0, "refractive_index_at_589_nm_by_polarisation": {"at 53° from b": 1.91, "at 34° from c": 1.99, "at 25° from a": 2.1}, "birefringence_at_long_wavelengths": 0.045, "birefringence_at_589_nm": 0.194, "abbe_number": null, "onset_of_direct_absorption_at_1_per_μm_eV": 1.99, "onset_above_band_gap_eV": 0.27, "onset_of_direct_absorption_at_10_per_μm_eV": 2.75, "direct_absorption_at_589_nm_per_μm": 4.0, "efficiency_of_an_ideal_solar_cell_0.5_μm_thick_by_direct_absorption_percent": 17.7}, "ground_state": {"method": "r²SCAN", "program": "dft", "energy_above_hull_meV_per_atom": 91, "magnetic_order": "antiferromagnetic"}, "notes_on_the_results": {"notes": ["Every transition is moved up by 1.05 eV, which makes the least direct gap 1.80 eV, as in HSE06. The band gap in HSE06 is 1.72 eV, and without phonons nothing is absorbed between the two.", "The transition across r²SCAN's least direct gap is forbidden or nearly so: its Kane energy 2|p|²/m is under 0.01 eV. No transition at that point up to 3.0 eV higher has a mean Kane energy of 1 eV.", "Some polarisation reaches 1 per μm at 1.83 eV, and at 2.08 eV all of them do, a spread of 0.25 eV. The first polarisation lies at 42° from a and the last at 46° from b, 90° apart. In between, the strongest absorption falls back to 1.7 per μm, at 1.95 eV.", "Up to 9 eV, the mean ε₂, smoothed, has peaks of 0.61 at 2.2 eV, 0.87 at 2.8 eV, 0.56 at 4.3 eV and 4.1 at 7.5 eV.", "Light of 589 nm lies above the direct gap, so the index there is the real part of a complex one, which we haven't tested and which can change fast with the wavelength. The mean index doesn't rise from 656 nm to 486, where it is 1.95 and 1.89, so it has no Abbe number.", "Sunlight (AM1.5G) offers 22.0 mA/cm² above the band gap of 1.72 eV, of which a film 500 nm thick on a mirror, with no reflection at its front, absorbs 13.7 by direct transitions. With only the radiative loss of a perfect absorber with that gap, a film's efficiency would be 17.7%. That is as uncertain as the absorption near the edge.", "The shift exceeds the gap that it corrects, so the strength of the absorption near the edge is uncertain. Where that absorption is strong, the index is uncertain too, even at long wavelengths. In a magnet one shift for all transitions is crude, and those within an ion's own shell, which colour many such crystals, are missing.", "The remaining notes are on the crystal's structure and ground state.", "The crystal's relaxation began in space group R-3 with 15 atoms in the primitive cell, and didn't keep that symmetry.", "Without a U, the gap in r²SCAN of a compound with moments on an open d shell can be several times too narrow."]}, "run_times": {"this_property": ["HSE06 single point with band energies (30 atoms, 30 k-points, bands at 6 k-points, spin-polarised): 36 s on 16 vCPUs (AMD EPYC).", "r²SCAN single point with independent-particle optics, 2 runs (30 atoms, 200 k-points, spin-polarised): 39 s (1 k-point for the optics, 46 empty bands) and 15 min (78 empty bands) on 16 vCPUs (AMD EPYC).", "Together these used 4.4 vCPU-hours."]}}